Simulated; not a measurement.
{"formula": "Ba3CaS4", "space_group": "Cmmm", "property": "refractive index and optical absorption", "method": {"name": "r²SCAN+rVV10 by independent particles, moved to HSE06's gap, without excitons, local fields, phonons or spin–orbit coupling", "program": "dft", "known_error": "In our tests on 54 crystals with direct gaps over 1.2 eV, it missed the refractive index measured below the gap by 3% on average, while Abbe numbers were about a quarter too high, and absorption near the edge was often only half the measured."}, "notes": ["The onsets share the error of HSE06's gap. In our tests on 150 semiconductors to which it gave 1 to 4 eV, HSE06 missed the measured gap by 0.3 eV on average, and was up to about 1 eV too narrow in ionic ones.", "The remaining notes are on the crystal's structure and ground state.", "The gap in r²SCAN+rVV10 is typically 20 to 30% too narrow, by our tests."], "structure": {"cell": {"a": 8.818, "b": 12.45, "c": 4.403}, "sites": [["Ba", "2a", 0, 0, 0], ["Ba", "4f", 0.25, 0.25, 0.5], ["Ca", "2b", 0.5, 0, 0], ["S", "4h", 0.2669, 0, 0.5], ["S", "4i", 0, 0.2598, 0]], "relaxed_in": "r²SCAN+rVV10", "starting_structure": "a calculated one from the Alexandria database"}, "values": {"refractive_index_at_long_wavelengths": 2.12, "electronic_permittivity": 4.49, "refractive_index_at_589_nm": 2.22, "refractive_index_at_589_nm_by_polarisation": {"along a": 2.22, "along b": 2.22, "along c": 2.21}, "birefringence_at_long_wavelengths": 0.003, "birefringence_at_589_nm": 0.005, "abbe_number": 14, "onset_of_direct_absorption_at_1_per_μm_eV": 3.16, "onset_above_band_gap_eV": 0.13, "onset_of_direct_absorption_at_10_per_μm_eV": 3.66, "direct_absorption_at_589_nm_per_μm": 0, "efficiency_of_an_ideal_solar_cell_0.5_μm_thick_by_direct_absorption_percent": 3.1}, "ground_state": {"method": "r²SCAN+rVV10", "program": "dft", "energy_above_hull_meV_per_atom": 56, "magnetic_order": "none"}, "notes_on_the_results": {"notes": ["Every transition is moved up by 0.62 eV, which makes the least direct gap 3.07 eV, as in HSE06. The band gap in HSE06 is 3.03 eV, and without phonons nothing is absorbed between the two.", "The transition across r²SCAN+rVV10's least direct gap, at Γ, is weak: its Kane energy 2|p|²/m is 0.29 eV, as a mean over polarisations (0.28 along a, 0.00 along b and 0.59 along c). That is summed over the 3 transitions within about 0.03 eV of the lowest. The first transition at that point whose mean Kane energy is 1 eV or more lies 0.31 eV higher.", "The polarisations' onsets lie close together: their spread, from where one reaches 1 per μm to where all do, is 0.05 eV.", "Up to 10 eV, the mean ε₂, smoothed, has peaks of 7.3 at 7.1 eV and 7.3 at 7.8 eV.", "Sunlight (AM1.5G) offers 1.7 mA/cm² above the band gap of 3.03 eV, of which a film 500 nm thick on a mirror, with no reflection at its front, absorbs 1.2. With only the radiative loss of a perfect absorber with that gap, a film's efficiency would be 3.1%."]}, "run_times": {"this_property": ["HSE06 single point with band energies (8 atoms, 45 k-points, bands at 5 k-points): 12 s on 16 vCPUs (AMD EPYC).", "r²SCAN+rVV10 single point with independent-particle optics, 2 runs (8 atoms, 80 k-points): 22 s (1 k-point for the optics, 36 empty bands) and 5.4 min (63 empty bands) on 4 vCPUs (AMD EPYC).", "Together these used 26 vCPU-minutes."]}}